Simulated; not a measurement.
{"step": "CH2NC* → CH2* + CN*", "face": "NiSi(010)", "about": "Part of a network of reactions for the thermal atomic layer deposition of NiSi on itself. The slab was cut from the crystal at rev-vdW-DF2's lattice (a = 5.156, b = 3.364, c = 5.600 Å), and is 6.7 Å thick, with its lowest 40% of atoms held and Ni and Si outermost. In rev-vdW-DF2 its surface energy is 16% above that of the lowest face that was tried, (111), at chemical potentials midway between those of the film's equilibria with its two neighbouring solids. In rev-vdW-DF2's tests of this slab with Cl, CO and an adatom, a finer k-mesh than the energies' moved an energy of adsorption by up to 0.01 eV (0.9%), a wider cell (where the site was the same) by 0.05 eV (3.9%), and more held layers by 0.03 eV (2.3%), where the percentages are of those energies' mean size. Large adsorbates in the wide cell also shift the top atoms sideways, by up to 0.5 Å, which those tests don't cover. ", "method": "Plane-wave PAW DFT in our DFT code. rev-vdW-DF2 made the structures and vibrations, from starts that learned potentials proposed, and r²SCAN+rVV10, optB88-vdW and RPBE are single points on those structures. optB88-vdW is close kin to rev-vdW-DF2, so their agreement shows little, and RPBE has no dispersion, so it binds large fragments too weakly. A star marks what is adsorbed. Each fragment is alone in its cell on a clean face, where a film that grows is crowded and rough. Energies are electronic, with no zero-point energy unless they say so. The slab is Ni40Si40, with its lowest 32 atoms held, in a cell of 1.16 nm² by 22.5 Å, with a dipole correction. Its k-mesh is 2×2 shifted for structures and 3×3 shifted for energies, which are extrapolated from a Gaussian smearing of 0.2 eV. Each energy had a search for lower electronic states. rev-vdW-DF2's also tested for a magnet, and the other methods have spin only where it found one. Wavenumbers are with the slab held still, so by the reduced mass the stretch of a bond to one of its atoms is too low, by up to about half where that atom is much the lighter. Reactants and products are each at their lowest found, and apart, from runs that aren't among those timed here. Atoms count as bonded within 1.22 times the sum of their covalent radii plus 0.1 Å, and hollows of different stacking aren't told apart.", "search": "The learned potential PET-MAD began 18 scans and 40 guesses with the bonds half made, and refined the lowest, which it also tried at 24 other places. Another learned potential climbed from 32 copies of the lowest tops. DFT tried 1 of the lowest paths, and a lower one may exist. Moves between sites and conformers are taken to be faster than the step. One calculator jumped between all these structures, which is the likely cause of any warning on its trajectory's energy.", "known_errors": ["Against 15 barriers of small molecules on Ru, Rh, Ir and NiAl, derived from measurements (three are those of functionals that match molecular beams, one of them RPBE), the mean absolute error was 0.41 eV (46% of the mean size) in rev-vdW-DF2, 0.50 (55%) in r²SCAN+rVV10, 0.35 (39%) in optB88-vdW and 0.16 (18%) in RPBE. On average rev-vdW-DF2 put the 7 from the gas 0.56 eV (77%) too low, the 5 splittings on the surface 0.29 eV (31%) too low and the 3 recombinations 0.28 eV (22%) too high. In rev-vdW-DF2, 29 differences between them of over 0.2 eV (0.87 on average) were 58% off, and 86% had the right sign. So rev-vdW-DF2 missed our pass mark (0.2 eV and 25%, with differences under 50% off and 85% right in sign). RPBE met it. Trends between faces are barely tested. No measured case had a halogen, a precursor or a large ligand, or was on Mo or a silicide.", "A random 162 steps were searched again on PET-MAD alone, about three times as hard and from another seed. In rev-vdW-DF2 its top was over 0.1 eV lower (about 14% of a typical barrier) in 24, and that much higher in 11. Only 10 of the lower ones were converged saddles that lead to the products, and those were at most 0.5 eV lower.", "As a test of the program alone, VASP made r²SCAN+rVV10 single points on the same structures for 1099 steps of smaller fragments without spin. Its barriers differed from our DFT code's by a mean 0.004 eV (0.6% of their mean size), and by at most 0.03."], "outcome": "The top is a saddle that was converged on DFT's forces, with a negative curvature along its mode. DFT relaxations from its two sides gave the structures before and after it. Those could stop at 0.05 eV/Å, so either may be a shelf and no true minimum.", "top_above_the_reactants_eV": {"rev-vdW-DF2": 1.12, "r²SCAN+rVV10": 1.15, "optB88-vdW": 1.06, "RPBE": 1.14, "range": "0.09 eV, 8% of their mean size (0.09 eV without RPBE)"}, "reaction_energy_eV": {"rev-vdW-DF2": -0.43, "r²SCAN+rVV10": -0.58, "optB88-vdW": -0.5, "RPBE": -0.47, "range": "0.15 eV, 30% of their mean size (0.15 eV without RPBE)", "signs": "agree"}, "rates": {"about": "By transition-state theory, at kT/h over the highest in free energy of the top and the two sides, with no tunnelling, diffusion or count of equivalent paths. Where two fragments meet, a constant is per site, and is to be multiplied by both coverages. The adsorbate's atoms vibrate harmonically on a rigid slab, with imaginary modes and those under 50 cm⁻¹ raised to that, which understates the entropy of what is loosely bound.", "°C": [200, 300, 400], "forward": {"rev-vdW-DF2_zero_point_change_to_the_top_eV": -0.12, "rev-vdW-DF2_prefactor_over_the_top_at_300_°C_per_s": "3.2e+13", "log10_rate_constant_per_s": {"rev-vdW-DF2": [2.7, 4.7, 6.1], "r²SCAN+rVV10": [2.5, 4.5, 5.9], "optB88-vdW": [3.4, 5.2, 6.6], "RPBE": [2.6, 4.6, 6.0], "range": [0.9, 0.7, 0.7], "range_without_RPBE": [0.9, 0.7, 0.7]}}, "backward": {"rev-vdW-DF2_zero_point_change_to_the_top_eV": -0.05, "rev-vdW-DF2_prefactor_over_the_top_at_300_°C_per_s": "8.4e+12", "log10_rate_constant_per_s": {"rev-vdW-DF2": [-3.2, -0.3, 1.7], "r²SCAN+rVV10": [-5.0, -1.8, 0.4], "optB88-vdW": [-3.2, -0.3, 1.7], "RPBE": [-3.7, -0.8, 1.3], "range": [1.8, 1.5, 1.3], "range_without_RPBE": [1.8, 1.5, 1.3]}}}, "in_rev-vdW-DF2": {"apart": {"CH2NC*": "C to 2 Si; N to 1 Ni; C to 1 Si", "CH2*": "C to 2 Si", "CN*": "C to 1 Ni; N to 1 Si"}, "along_the_path": {"before": {"eV_against_the_top_on_the_structures_mesh": -1.05, "parting_N2–C3_Å": 1.48, "bonded": "C to 1 Ni and 1 Si; N to 1 Si; C to 1 Si"}, "top": {"eV_against_the_top_on_the_structures_mesh": 0.0, "parting_N2–C3_Å": 2.37, "bonded": "C to 1 Ni and 1 Si; N to 1 Si; C to 1 Si"}, "after": {"eV_against_the_top_on_the_structures_mesh": -0.77, "parting_N2–C3_Å": 2.69, "bonded": "C to 1 Ni and 1 Si; N to 1 Si; C to 1 Ni and 2 Si"}}, "at_the_top": {"bonds_to_the_slab_Å": {"C1–Ni(s)": [1.88], "C1–Si(s)": [1.96], "N2–Si(s)": [1.81], "C3–Si(s)": [1.82]}, "own_bonds_Å": {"C1–N2": 1.26, "C3–H4": 1.09, "C3–H5": 1.1}, "bader_charge_e": -2.12, "bader_charges_e": {"C1": 0.01, "N2": -1.43, "C3": -0.81, "H4": 0.07, "H5": 0.05}, "work_function_eV": {"clean": 5.01, "with_it": 4.93}, "d_band_centre_of_the_bonded_atoms_when_clean_eV": -1.77, "largest_move_of_a_slab_atom_Å": 0.2, "wavenumbers_cm-1": "195i 149 205 284 355 393 494 549 602 678 765 1320 1464 2999 3101", "structure_Å": "C1 0.00 0.00 0.97; N2 -0.99 0.64 1.41; C3 -0.58 2.96 1.68; H4 0.05 2.61 2.50; H5 -1.58 3.28 1.98; Si(s) 0.15 -1.77 0.14; Ni(s) 1.61 0.07 0.00; Si(s) -2.04 1.05 0.00; Si(s) 0.17 3.49 0.10"}}, "run_times": ["a search for a fragment's poses with the learned potential PET-MAD (85 atoms): 440 s on 16 vCPUs (AMD EPYC).", "a search for a step's saddles with the learned potential PET-MAD (85 atoms): 1,114 s on 16 vCPUs (AMD EPYC).", "rev-vdW-DF2 search for a saddle and its ends in our DFT code, with the learned potential PET-MAD choosing the steps (85 atoms): 766 s on 16 vCPUs (Intel Xeon).", "rev-vdW-DF2 relaxation of a slab in our DFT code (80 atoms): 40 s on 16 vCPUs (Intel Xeon).", "rev-vdW-DF2 single point on a slab in our DFT code, with a search for lower electronic states, 3 runs (80 to 85 atoms): 25 to 478 s each on 16 vCPUs (AMD EPYC, Intel Xeon).", "r²SCAN+rVV10 single point on a slab in our DFT code, with a search for lower electronic states, 2 runs (80 to 85 atoms): 142 to 243 s each on 16 vCPUs (AMD EPYC, Intel Xeon).", "optB88-vdW single point on a slab in our DFT code, with a search for lower electronic states, 2 runs (80 to 85 atoms): 48 to 304 s each on 16 vCPUs (Intel Xeon).", "RPBE single point on a slab in our DFT code, with a search for lower electronic states, 2 runs (80 to 85 atoms): 28 to 40 s each on 16 vCPUs (AMD EPYC).", "searches for saddles and their ends with a learned potential, and not DFT (85 atoms): 23 s on one shared H100.", "rev-vdW-DF2 force constants of an adsorbate by finite differences in our DFT code (85 atoms): 537 s on 16 vCPUs (AMD EPYC)."]}